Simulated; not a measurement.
{"formula": "Ba2LaBiO6", "space_group": "P2_1/c", "property": "band gap", "method": {"name": "HSE06, without phonons or spin–orbit coupling, but for the values that name the coupling", "program": "dft", "known_error": "In our tests on 150 semiconductors to which it gave 1 to 4 eV, HSE06 missed the measured gap by 0.3 eV on average, and was up to about 1 eV too narrow in ionic ones."}, "notes": ["The change that spin–orbit coupling makes to the gap is from HSE06 made self-consistent with it.", "In our tests on 16 gaps under 4 eV, HSE06 with the coupling was 0.2 eV narrower than measured on average, and it can be 1 eV narrower in an ionic crystal.", "Coordinates of k are in the reciprocal axes of the conventional cell."], "structure": {"cell": {"a": 6.24, "b": 6.22, "c": 10.739, "beta": 125.11}, "sites": [["Ba", "4e", 0.2582, 0.0198, 0.7514], ["La", "2a", 0, 0, 0], ["Bi", "2d", 0.5, 0, 0.5], ["O", "4e", 0.1924, 0.0138, 0.2655], ["O", "4e", 0.2808, 0.7128, 0.039], ["O", "4e", 0.3314, 0.2379, 0.0401]], "relaxed_in": "r²SCAN", "starting_structure": "a calculated one from the Alexandria database"}, "values": {"band_gap_eV": 3.54, "gap_type": "indirect", "valence_top_at": "zone-boundary point k = (0, 0.5, 0.5)", "conduction_bottom_at": "Γ", "least_direct_gap_eV": 3.76, "least_direct_gap_at": "Γ", "band_gap_with_spin_orbit_eV": 3.48, "least_direct_gap_with_spin_orbit_eV": 3.8}, "measured": ["Measured on Ba2LaBiO6 (C2/m): band gap 1.6 eV (optical absorption).", "Measured on Ba2LaBiO6 (monoclinic double perovskite, C2/m): optical gap 1.77 eV (powder, diffuse reflectance).", "Measured on Ba2LaBiO6 (phase not stated): optical gap 1.77 eV (powder, diffuse reflectance)."], "ground_state": {"method": "r²SCAN", "program": "dft", "energy_above_hull_meV_per_atom": 0, "band_gap_eV": 2.66, "band_gap_with_spin_orbit_eV": 2.61, "magnetic_order": "none"}, "run_times": {"this_property": ["HSE06 single point with band energies, 2 runs (20 atoms): 19 s (12 k-points, bands at 1 k-point) and 33 s (36 k-points, bands at 9 k-points) on 16 vCPUs (AMD EPYC).", "HSE06+SOC single point with band energies (20 atoms, 12 k-points, bands at 1 k-point): 52 s on 32 vCPUs (AMD EPYC).", "Together these used 42 vCPU-minutes."]}}